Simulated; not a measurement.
{"formula": "Mn15O20Br6", "space_group": "Fm-3m", "property": "orbital make-up of the electronic states", "method": {"name": "r²SCAN+U (U = 1.7 eV on Mn), with Löwdin's projections of the states", "program": "our DFT code", "known_error": "In our tests on eleven compounds of Cr to Ni, VASP's U, which acts on other orbitals than our DFT code's, gave the d states 1 to 9 points more of the valence edge, in one made the lowest empty state another band's, and moved the d states' centre up by up to 0.4 eV and the anion's p down by up to 0.6 in the five where those were compared, while another choice of orbitals often changes a share by 10 to 60% of itself."}, "notes": ["Our DFT code projects the states on free atoms' orbitals, made orthogonal by Löwdin's method, and our own script averages over energy, so counts and shares are approximate.", "A shell's centre is the mean energy of the middle 80% of its filled states, over all its element's atoms, and its marks are the means around their 10% and 90% points. Its count includes its share of the bonds, so a formally empty shell has one too.", "What a shell has below the lowest energy that is counted, as in the 2s bands of N, O and F, is left out, so its count can be short.", "Energies are from the valence-band top, and states are counted down to −12 eV. A shell may have gaps between its marks, so its centre is a mean and needn't be a level. Weight in a distant band can pull a mark far out, and the centre too.", "The U lowers the filled states of the shell that it acts on and raises the empty ones, so these figures depend on its size.", "The shares of the highest filled and the lowest empty state are means over any states that are degenerate with them. Those within 0.3 eV can differ, since a flatter band nearby can outweigh that state.", "The rest of the states lies in shells that aren't named, such as most elements' outer s, or in no orbital, as between the atoms. Most metals' empty p shells aren't projected on, so their neighbours' counts and shares take in part of that weight.", "These states are calculated without spin–orbit coupling, which would split Br 4p.", "The remaining notes are on the crystal's structure and ground state.", "In our tests on oxides of divalent Mn or Ni, the gap in r²SCAN with a U was mostly too narrow, by up to 1.8 eV.", "r²SCAN+U can choose the wrong magnetic order, or give one to a crystal that really has none."], "caution": "The crystal's structure or ground state is in some doubt; see the notes after the results.", "values": {"filled_shells": {"Mn 3d": {"electrons_per_atom": 4.9, "centre_eV": -4.06, "lower_mark_eV": -6.4, "upper_mark_eV": -1.5}, "O 2p": {"electrons_per_atom": 5.0, "centre_eV": -3.95, "lower_mark_eV": -6.4, "upper_mark_eV": -1.5}, "Br 4p": {"electrons_per_atom": 5.5, "centre_eV": -2.08, "lower_mark_eV": -4.1, "upper_mark_eV": -0.6}}, "shares_within_0.3_eV_of_the_valence_band_top_percent": {"Br 4p": 44, "Mn 3d": 30, "O 2p": 24, "the rest": 1}, "shares_within_0.3_eV_of_the_conduction_band_bottom_percent": {"Mn 3d": 58, "O 2p": 31, "Br 4p": 3, "the rest": 8}, "shares_of_the_highest_filled_state_percent": {"Br 4p": 56, "Mn 3d": 26, "O 2p": 17, "the rest": 1}, "shares_of_the_lowest_empty_state_percent": {"Mn 3d": 61, "O 2p": 27, "Br 4p": 3, "the rest": 9}}, "structure": {"cell": {"a": 13.07}, "sites": [["Mn", "4a", 0, 0, 0], ["Mn", "8c", 0.25, 0.25, 0.25], ["Mn", "48h", 0, 0.1756, 0.1756], ["O", "32f", 0.1002, 0.1002, 0.1002], ["O", "48g", 0.1003, 0.25, 0.25], ["Br", "24e", 0.3019, 0, 0]], "relaxed_in": "r²SCAN+U (U = 1.7 eV on Mn)", "starting_structure": "a calculated one from the Materials Project"}, "ground_state": {"method": "r²SCAN+U", "program": "our DFT code", "energy_above_hull_meV_per_atom": 0, "magnetic_order": "antiferromagnetic"}, "notes_on_the_results": {"notes": ["The remaining notes are on the crystal's structure and ground state.", "In its magnetic order, a distortion shifts atoms by up to 0.01 Å, which is averaged out in the structure that is given.", "The electrons with a U may settle in several states, and this is the lowest that a search found in this cell."]}, "run_times": {"this_property": ["Our DFT code, r²SCAN+U single point with density of states (82 atoms, 48 k-points, 180-point k-mesh for the density of states, spin-polarised): 9.2 min on 32 vCPUs (AMD EPYC)."]}}